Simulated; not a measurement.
{"formula": "Ca3PN", "space_group": "Pm-3m", "property": "elastic stiffness", "method": {"name": "r²SCAN, from the stresses under strains of about 1% with the atoms relaxed, at 0 K", "program": "dft", "known_error": "In our tests of r²SCAN on semiconductors and insulators without moments, the bulk modulus was typically 6% from the measured one (167 crystals), and the shear modulus 4%, mostly too high (57)."}, "notes": ["The constants are the independent ones, in Voigt's notation.", "The first three moduli are a polycrystal's, as Hill's means of Reuss's and Voigt's bounds, and they give the sound speeds and the Debye temperature. The hydrostatic bulk modulus is a single crystal's, in the limit of zero pressure. The minimum conductivity is Cahill's estimate of what vibrations alone would carry in the same solid fully disordered, at high temperature, and isn't the crystal's.", "An elastically stable crystal can still have unstable vibrations.", "The remaining notes are on the crystal's structure and ground state.", "A real form can lie above another if it is made at high pressure or temperature. DFT can also misrank two forms, as r²SCAN puts rutile above anatase, and hcp Co above bcc.", "The gap in r²SCAN is typically 20 to 30% too narrow, by our tests."], "caution": "The crystal's structure or ground state is in some doubt; see the notes after the results.", "values": {"bulk_modulus_GPa": 68.7, "shear_modulus_GPa": 58.1, "young_modulus_GPa": 136, "poisson_ratio": 0.17, "elastically_stable": true, "elastic_constants_GPa": {"C11": 161, "C12": 22.4, "C44": 51.6}, "density_g_per_cm3": 2.64, "hydrostatic_bulk_modulus_GPa": 68.7, "bulk_modulus_bounds_GPa": [68.7, 68.7], "shear_modulus_bounds_GPa": [57.6, 58.7], "universal_anisotropy_index": 0.1, "bulk_over_shear_modulus": 1.18, "young_moduli_along_x_y_z_GPa": [156, 156, 156], "linear_compressibilities_along_x_y_z_per_TPa": [4.85, 4.85, 4.85], "longitudinal_sound_speed_km_per_s": 7.44, "transverse_sound_speed_km_per_s": 4.69, "mean_sound_speed_km_per_s": 5.16, "debye_temperature_K": 559, "minimum_lattice_thermal_conductivity_W_per_m_K": 1.2}, "structure": {"cell": {"a": 4.699}, "sites": [["Ca", "3c", 0, 0.5, 0.5], ["P", "1a", 0, 0, 0], ["N", "1b", 0.5, 0.5, 0.5]], "relaxed_in": "r²SCAN", "starting_structure": "a calculated one from the Materials Project"}, "ground_state": {"method": "r²SCAN", "program": "dft", "energy_above_hull_meV_per_atom": 28, "magnetic_order": "none"}, "notes_on_the_results": {"notes": ["The remaining notes are on the crystal's structure and ground state.", "The crystal lies 28 meV per atom above another structure of this formula, one built by analogy with a form of Ca₃AsN, in space group Pnma."]}, "run_times": {"this_property": ["r²SCAN relaxation in a fixed cell for the elastic constants, 2 runs (5 atoms, 256 k-points, 1 step): 8 to 14 s each on 4 vCPUs."]}}